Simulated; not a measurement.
{"formula": "FeZr2S4", "space_group": "Cm", "property": "band gap and magnetic moments under pressure", "method": {"name": "r²SCAN, from cells of slightly less and more volume with the shape and atoms relaxed, at 0 K", "program": "dft", "known_error": "In our tests of r²SCAN on nine mostly stiff crystals without moments, the gap's dE/d ln V was on average 1.0 eV from the measured one and its dE/dP 7 meV per GPa, though a soft crystal's error per GPa can be many times that, and those tests say nothing of a magnet's slopes."}, "notes": ["The remaining notes are on the crystal's structure and ground state.", "r²SCAN's large moments can open a gap in a chalcogenide or pnictide of Fe, Co or Ni that is really a metal, as FeSe is, though a real gap may also be over twice as wide.", "r²SCAN can choose the wrong magnetic order, or give one to a crystal that really has none.", "r²SCAN puts the magnetic metals Cr, Fe and Co too low in energy beside many of their compounds, so this crystal's energy above the hull may be too high."], "caution": "Some of these results are doubtful; see the notes after them.", "structure": {"cell": {"a": 13.494, "b": 3.693, "c": 6.325, "beta": 117.74}, "sites": [["Fe", "2a", 0, 0, 0], ["Zr", "2a", 0.1819, 0, 0.859], ["Zr", "2a", 0.6765, 0, 0.3302], ["S", "2a", 0.0573, 0, 0.3978], ["S", "2a", 0.3055, 0, 0.3041], ["S", "2a", 0.5501, 0, 0.8729], ["S", "2a", 0.8042, 0, 0.804]], "relaxed_in": "r²SCAN", "starting_structure": "a calculated one from the Materials Project"}, "values": {"gap_slope_with_pressure_meV_per_GPa": 2.8, "gap_slope_with_log_volume_eV": -0.19, "least_direct_gap_slope_with_log_volume_eV": -0.19, "log_moment_slope_with_log_volume": 1.04, "hydrostatic_bulk_modulus_GPa": 68.8}, "ground_state": {"method": "r²SCAN", "program": "dft", "energy_above_hull_meV_per_atom": 25, "band_gap_eV": 0.43, "magnetic_order": "antiferromagnetic"}, "notes_on_the_results": {"notes": ["With 2% less and more volume (steps of 0.02 in ln V), and the shape and atoms relaxed, in the same magnetic order, the pressure changes by +1.44 and −1.31 GPa, which is a bulk modulus of 68.8 GPa. Each 1% of volume changes a by 0.39%, b by 0.27% and c by 0.29%, and the angles too.", "The r²SCAN gap changes by +3 meV when squeezed and by −5 meV when stretched, so dE/d ln V is −0.19 eV and dE/dP is 2.8 meV per GPa.", "The gap stays direct, so the least direct gap has nearly the same slope.", "The integral of the spin density's size, which is 0.48 μB per atom, changes by −2.17% when squeezed and by +2.01% when stretched, so d ln m/d ln V is 1.04.", "A slope of under 1 eV in the volume is within the method's error, so even its sign is unsure.", "The remaining notes are on the crystal's structure and ground state.", "Learned potentials relaxed some other structures of this formula and put them higher, and DFT didn't calculate them, so one may still be lower.", "A non-collinear magnetic order, of which none was calculated, is likely to be lower."]}, "run_times": {"this_property": ["r²SCAN relaxation in a fixed cell, 9 runs (14 atoms, 180 k-points, spin-polarised): from 47 s (3 steps) to 87 s (6 steps) on 16 vCPUs (AMD EPYC), summing to 9.4 min.", "r²SCAN single point with band energies, 3 runs (14 atoms, 180 k-points, spin-polarised): from 29 s (bands at 36 k-points) to 36 s (bands at 68 k-points) on 16 vCPUs (AMD EPYC), summing to 1.7 min.", "Together these used 3.0 vCPU-hours."]}}